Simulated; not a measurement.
{"formula": "PbUO2(SeO3)2", "space_group": "Pmc2_1", "property": "effective masses", "method": {"name": "r²SCAN without spin–orbit coupling or phonons, as the bare bands' conductivity masses, averaged over each edge's carriers at 300 K", "program": "The DFT code and BoltzTraP2 26.3.1"}, "notes": ["A carrier's mass is the harmonic mean over directions.", "The distance to the next band is the least at one k-point, among the states within 0.1 eV of the edge.", "A density-of-states mass gives the effective density of states at 300 K, and can lie under the conductivity mass where a band isn't parabolic.", "Values are capped at 50 mₑ. A heavier mass is only rough, and the interpolation's noise can make it far too light.", "In reality an actinide's 5f bands are much changed by spin–orbit coupling and by correlation, which are left out, so the figures for any edge that is made of them are only a rough guide.", "Coordinates of k are in the reciprocal axes of the conventional cell.", "The remaining notes are on the crystal's structure and ground state.", "Where empty 5f levels set the gap, that in r²SCAN can be far narrower than a hybrid functional's, and we haven't tested it against measurement.", "With spin–orbit coupling a gap in r²SCAN is usually too narrow, so it needn't be nearer the real one than the gap without."], "caution": "Some of these results are doubtful; see the notes after them.", "structure": {"cell": {"a": 11.955, "b": 5.922, "c": 11.464}, "sites": [["Pb", "2a", 0, 0.0082, 0], ["Pb", "2b", 0.5, 0.4377, 0.2003], ["U", "4c", 0.2481, 0.5039, 0.4454], ["Se", "2a", 0, 0.3531, 0.2516], ["Se", "2b", 0.5, 0.1043, 0.9326], ["Se", "4c", 0.2677, 0.1391, 0.669], ["O", "2a", 0, 0.0893, 0.1995], ["O", "2b", 0.5, 0.1993, 0.7948], ["O", "4c", 0.1073, 0.3318, 0.3503], ["O", "4c", 0.1529, 0.3249, 0.0313], ["O", "4c", 0.1652, 0.1975, 0.5692], ["O", "4c", 0.2197, 0.2508, 0.7951], ["O", "4c", 0.3463, 0.3406, 0.3589], ["O", "4c", 0.3518, 0.3509, 0.6135], ["O", "4c", 0.3902, 0.245, 0.9969]], "relaxed_in": "r²SCAN", "starting_structure": "a measured one from the Crystallography Open Database"}, "values": {"electron_mass_mₑ": "over 50", "electron_masses_by_direction_mₑ": {"along a": "over 50", "along c": "over 50", "along b": "over 50"}, "electron_density_of_states_mass_mₑ": 38, "effective_density_of_conduction_states_at_300_K_per_cm3": 5.8e+21, "conduction_bottom_at": "Γ", "distance_to_the_next_conduction_band_eV": 0.0, "hole_mass_mₑ": 4.7, "hole_masses_by_direction_mₑ": {"along a": 3.2, "along c": 3.4, "along b": 31}, "hole_density_of_states_mass_mₑ": 5.3, "effective_density_of_valence_states_at_300_K_per_cm3": 3.1e+20, "valence_top_at": "zone-boundary point k = (0, 0.5, 0)", "distance_to_the_next_valence_band_eV": 0.0}, "ground_state": {"method": "r²SCAN", "program": "dft", "energy_above_hull_meV_per_atom": 0, "magnetic_order": "none"}, "notes_on_the_results": {"notes": ["The conduction band comes within 0.02 eV of its bottom at the zone-boundary point k = (0, 0.5, 0) too.", "Electrons, whose edge lies at Γ: 280 mₑ along a, 330 along c and 1500 along b, with a harmonic mean of 410. Their band comes within 0.02 eV of that edge at the zone-boundary point k = (0, 0.5, 0), where the gap counts as direct. Their density-of-states mass, with all bands and valleys, is 37.6 mₑ. At the edge's own wavevector, the next band lies 0.01 eV higher. Among the states within 0.1 eV of the edge, that vertical distance falls to zero.", "With spin–orbit coupling the conduction bottom is at a point near k = (0.25, 0, 0.33), so the electrons' masses may differ from these.", "The remaining notes are on the crystal's structure and ground state.", "The ground state's band edges weren't searched for again with spin–orbit coupling, so its gap with that may be too wide."], "on_the_method": {"known_error": "We have no test on bands as narrow as its electrons' and holes', whose masses depend strongly on the functional, and whose real carriers often hop as small polarons."}}, "run_times": {"this_property": ["r²SCAN single point with band energies, 5 runs (48 atoms, 12 k-points): from 36 s (bands at 20 k-points) to 5.3 min (bands at 320 k-points) on 16 vCPUs, summing to 14 min.", "BoltzTraP2, band interpolation and Boltzmann transport (48 atoms, 23 bands, 215 irreducible k-points): 5 s on 4 vCPUs (AMD EPYC).", "Together these used 3.7 vCPU-hours."]}}